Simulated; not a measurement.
{"formula": "W2MoNiB3", "space_group": "Cmcm", "property": "optical response and colour of a metal", "method": {"name": "r²SCAN", "program": "dft", "known_error": "In our tests on 21 metals, its reflectance near 633 nm missed the measured one by 4 percentage points in the median, but by 19 to 28 in copper, TiN and AuAl₂, and in an earlier test by 38 in VN."}, "notes": ["The spectrum is that of independent particles, without local fields or spin–orbit coupling. The free electrons' damping isn't calculated, but taken as 0.1 eV. The transitions between bands are smeared by 0.1 eV, and their lifetimes, which would smooth peaks and dips, are left out.", "A reflectance is a flat surface's at normal incidence, and the colour is that of its mirror reflection in daylight. They and ε are means over polarisations. The film is free-standing and has that mean ε, and the sunlight is AM1.5G. The sphere is far smaller than the wavelength, and a value for a range is a mean over photon energy.", "The lowest plasmon is taken as the first energy at which ε₁ rises through zero with an ε₂ under 2, or under 5 if that zero is sharp."], "structure": {"cell": {"a": 3.189, "b": 8.395, "c": 10.723}, "sites": [["W", "8f", 0, 0.2877, 0.1079], ["Mo", "4c", 0, 0.0011, 0.25], ["Ni", "4a", 0, 0, 0], ["B", "4c", 0, 0.7081, 0.25], ["B", "8f", 0, 0.4122, 0.6035]], "relaxed_in": "r²SCAN", "starting_structure": "a calculated one, made by putting other elements into a structure from the Materials Project or the Crystallography Open Database and relaxing it with the learned potential PET-OMat"}, "values": {"unscreened_plasma_energy_of_free_electrons_eV": 4.07, "least_unscreened_plasma_energy_over_polarisations_eV": 3.8, "polarisation_of_plasmon_and_onset": "along b", "lowest_plasmon_eV": null, "interband_onset_eV": null, "reflectance_percent": {"450 nm": 53, "550 nm": 55, "633 nm": 58, "650 nm": 58}, "permittivity_at_633_nm": {"ε1": 2.8, "ε2": 29}, "interband_ε2": {"0.5 eV": 59, "0.75 eV": 54, "1 eV": 47, "1.25 eV": 35, "1.5 eV": 29, "2 eV": 28, "3 eV": 16, "5 eV": 14}, "colour_CIELAB": {"L*": 80, "a*": 0, "b*": 3, "C*": 3}, "sunlight_absorbed_by_an_opaque_piece_percent": 41, "daylight_through_a_10_nm_film_percent": 18, "width_of_hyperbolic_range_eV": 0.0, "absorption_of_a_small_sphere_in_water_um2_per_um3": {"400 to 700 nm": 12, "700 to 1350 nm": 4.2}, "mean_interband_ε2_from_800_to_2500_nm": 45}, "ground_state": {"method": "r²SCAN", "program": "dft", "energy_above_hull_meV_per_atom": 8, "magnetic_order": "none"}, "notes_on_the_results": {"notes": ["The free electrons' plasma energy is 4.07 eV (3.8 along a, 4.3 along b and 4.1 along c). The plasmon is given for light polarised along b, where the crystal conducts best. That polarisation's ε₁ first rises through zero at 1.52 eV, but with an ε₂ of 27 that is too damped to count as a plasmon. That polarisation has no plasmon up to 24 eV.", "For light polarised along b, the ε₂ of the transitions between bands is already over 1 at 0.3 eV, the lowest energy that is looked at, so no onset is given.", "At 633 nm, by axis, ε is 7.3 + 28i along a, 1.4 + 26i along b and −0.34 + 33i along c. Depending on the polarisation, it reflects 55% along a, 57% along b and 62% along c, a contrast of 6 points by the unrounded values.", "The absorption of a small sphere of it in water has no strong, clear peak between 0.5 and 5 eV, but rises to 35 μm² per μm³ by 5 eV. The sphere's plasmon needs ε₁ near −3.5 and a small ε₂.", "From 1.95 eV to 3.14 eV, ε₁ is negative for one polarisation and positive for another, and that is the widest of several such stretches. But to count as hyperbolic it has to be larger in size than ε₂ in both, and no such range is 0.05 eV wide. Within that stretch it comes nearest at 2.72 eV, where ε is 4.2 + 20i along a, 1.9 + 19i along b and −5.2 + 17i along c."]}, "run_times": {"this_property": ["r²SCAN single point with independent-particle optics (14 atoms, 480 k-points, 89 empty bands, k·p interpolation between the k-points): 22 min on 4 vCPUs (AMD EPYC)."]}}